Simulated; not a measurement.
{"formula": "Bi5FeTi3O15", "space_group": "P2_1", "property": "effective masses", "method": {"name": "r²SCAN+U without spin–orbit coupling or phonons, as the bare bands' conductivity masses, averaged over each edge's carriers at 300 K", "program": "The DFT code and BoltzTraP2 26.3.1"}, "notes": ["A carrier's mass is the harmonic mean over directions.", "The distance to the next band is the least at one k-point, among the states within 0.1 eV of the edge.", "Spin–orbit coupling on its heavy atoms can change the masses markedly.", "The moments are held in their order, which a real crystal may have lost at 300 K. Another order, even of nearly the same energy, can halve or double a heavy mass.", "Values are capped at 50 mₑ. A heavier mass is only rough, and the interpolation's noise can make it far too light.", "These masses can depend strongly on the U, and with the same U two codes differed by a quarter in one of our tests. Real carriers in such a crystal may hop as small polarons, which are left out.", "The remaining notes are on the crystal's structure and ground state.", "In our tests on oxides, the gap in r²SCAN with a U missed measured ones by 0.5 eV on average, and was about as often too wide as too narrow.", "With spin–orbit coupling a gap in r²SCAN+U is usually too narrow, so it needn't be nearer the real one than the gap without.", "r²SCAN+U can choose the wrong magnetic order, or give one to a crystal that really has none."], "caution": "Some of these results are doubtful; see the notes after them.", "structure": {"cell": {"a": 5.46, "b": 5.503, "c": 20.693, "beta": 97.54}, "sites": [["Bi", "2a", 0.0056, -0.0262, 0.0615], ["Bi", "2a", 0.1534, 0.0052, 0.2952], ["Bi", "2a", 0.2602, 0.0148, 0.4968], ["Bi", "2a", 0.3553, 0, 0.7057], ["Bi", "2a", 0.4443, 0.9699, 0.9378], ["Fe", "2a", 0.2932, 0.5581, 0.5971], ["Ti", "2a", 0.0996, 0.5522, 0.1965], ["Ti", "2a", 0.1956, 0.5587, 0.403], ["Ti", "2a", 0.4004, 0.5496, 0.8023], ["O", "2a", 0.0024, 0.0602, 0.8878], ["O", "2a", 0.0072, 0.8793, 0.3934], ["O", "2a", 0.0973, 0.8793, 0.6082], ["O", "2a", 0.121, 0.8069, 0.7745], ["O", "2a", 0.1493, 0.3059, 0.7752], ["O", "2a", 0.1666, 0.6034, 0.4989], ["O", "2a", 0.22, 0.598, 0.3105], ["O", "2a", 0.2365, 0.7541, 0], ["O", "2a", 0.263, 0.2539, 0.0002], ["O", "2a", 0.3212, 0.8483, 0.2046], ["O", "2a", 0.3831, 0.5653, 0.8871], ["O", "2a", 0.3858, 0.3506, 0.2044], ["O", "2a", 0.4106, 0.5991, 0.6919], ["O", "2a", 0.4242, 0.3034, 0.4218], ["O", "2a", 0.4896, 0.7985, 0.4244]], "relaxed_in": "r²SCAN+U (U = 2.5 eV on Fe and 1.4 eV on Ti)", "starting_structure": "a calculated one from the Materials Project"}, "values": {"electron_mass_mₑ": 14, "electron_masses_by_direction_mₑ": {"along b": 5.8, "along a": 27, "normal to the ab plane": "over 50"}, "electron_density_of_states_mass_mₑ": 8.7, "effective_density_of_conduction_states_at_300_K_per_cm3": 6.5e+20, "distance_to_the_next_conduction_band_of_its_spin_eV": 0.0, "hole_mass_mₑ": 4.2, "hole_masses_by_direction_mₑ": {"along a": 1.7, "along b": 7.5, "normal to the ab plane": "over 50"}, "hole_density_of_states_mass_mₑ": 5.6, "effective_density_of_valence_states_at_300_K_per_cm3": 3.3e+20, "distance_to_the_next_valence_band_of_its_spin_eV": 0.0}, "ground_state": {"method": "r²SCAN+U", "program": "dft", "energy_above_hull_meV_per_atom": 10, "magnetic_order": "antiferromagnetic"}, "notes_on_the_results": {"notes": ["Electrons: 5.80 mₑ along b, 26.7 along a and over 6200 normal to the ab plane, with a harmonic mean of 14.3. Their density-of-states mass, with all bands and valleys, is 8.75 mₑ. At the edge's own wavevector, the next band of its spin lies 0.02 eV higher. Among the states within 0.1 eV of the edge, that vertical distance falls to zero.", "Holes: 1.74 mₑ along a, 7.55 along b and over 6300 normal to the ab plane, with a harmonic mean of 4.25. Their density-of-states mass, with all bands and valleys, is 5.62 mₑ. At the edge's own wavevector, the next band of its spin lies 0.08 eV lower. Among the states within 0.1 eV of the edge, that vertical distance falls to zero.", "The magnetic cell is twice as large as the crystal's primitive cell. That folds the bands, so the next band can be the same one, brought from another wavevector.", "The remaining notes are on the crystal's structure and ground state.", "The ground state's band edges weren't searched for again with spin–orbit coupling, so its gap with that may be too wide."], "on_the_method": {"known_error": "We have no test on magnets or on bands as narrow as its electrons' and holes', whose masses depend strongly on the functional and the U, and whose real carriers often hop as small polarons."}}, "run_times": {"this_property": ["r²SCAN+U single point with band energies, 12 runs (96 atoms, 36 k-points, spin-polarised): from 3.1 min (bands at 2 k-points) to 22 min (bands at 108 k-points) on 16 vCPUs (AMD EPYC), summing to 2.6 h.", "BoltzTraP2, band interpolation and Boltzmann transport (96 atoms, 38 bands, 374 irreducible k-points): 4 s on 4 vCPUs (AMD EPYC).", "Together these used 42 vCPU-hours."]}}